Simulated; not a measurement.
{"formula": "YCuAg", "space_group": "P2_1/c", "property": "plasma frequency and Fermi velocity", "method": {"name": "r²SCAN", "program": "The DFT code and BoltzTraP2 26.3.1", "known_error": "In our tests on 28 metals, its plasma frequencies missed the measured ones by 13% in the median and were mostly too high, most of all in the magnets Fe and FeSn, at 1.7 and 2.6 times the measured."}, "notes": ["BoltzTraP2 interpolated the bands from 4920 irreducible k-points. The sums over the Fermi surface are at 300 K, without spin–orbit coupling. The plasma frequency is Drude's, unscreened. All electrons are taken to have one mean free path λ, which isn't calculated. Correlations that make electrons heavier are left out."], "caution": "The crystal's structure or ground state is in some doubt; see the notes after the results.", "structure": {"cell": {"a": 6.232, "b": 5.343, "c": 7.591, "beta": 111.05}, "sites": [["Y", "4e", 0.1934, 0.1188, 0.3747], ["Cu", "4e", 0.1694, 0.6223, 0.5181], ["Ag", "4e", 0.4134, 0.5953, 0.296]], "relaxed_in": "r²SCAN", "starting_structure": "a calculated one from the Alexandria database"}, "values": {"plasma_frequency_eV": 3.06, "rms_fermi_velocity_1e5_m_per_s": 3.17, "resistivity_times_mean_free_path_1e-16_ohm_m2": 18.6, "lowest_plasma_frequency_eV": 2.89, "highest_plasma_frequency_eV": 3.18, "resistivity_times_mean_free_path_along_best_axis_1e-16_ohm_m2": 16.7, "resistivity_times_mean_free_path_along_worst_axis_1e-16_ohm_m2": 21.3}, "ground_state": {"method": "r²SCAN", "program": "dft", "energy_above_hull_meV_per_atom": 19, "magnetic_order": "none"}, "notes_on_the_results": {"notes": ["The plasma frequency is 3.18 eV at 2° from [101], 3.09 at 14° from [10−1] and 2.89 along b, with a root mean square of 3.06. On their own k-mesh, these sums have 0.70 states per eV and atom at the Fermi level.", "The resistivity times λ is 16.7 × 10⁻¹⁶ Ω m² normal to the bc plane, 18.4 along c and 21.3 along b, with a harmonic mean of 18.6.", "The remaining notes are on the crystal's structure and ground state.", "Another structure of this formula, one built by analogy with a form of NdCuAg, in space group C2/m, lies 13 meV per atom below the crystal."]}, "run_times": {"this_property": ["r²SCAN single point with band energies, 16 runs (12 atoms, 200 k-points): from 9 s (bands at 92 k-points) to 75 s (bands at 820 k-points) on 16 vCPUs, summing to 10 min.", "BoltzTraP2, band interpolation and Boltzmann transport, 4 runs (12 atoms, 7 bands): from 4 s (256 irreducible k-points) to 18 s (1,786 irreducible k-points) on 4 vCPUs (Intel Xeon), summing to 32 s.", "BoltzTraP2, band interpolation and Boltzmann transport (12 atoms, 7 bands, 4,920 irreducible k-points): 55 s on 32 vCPUs (Intel Xeon).", "Together these used 3.3 vCPU-hours."]}}